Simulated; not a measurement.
{"formula": "Ca2SnS4", "space_group": "Ama2", "property": "orbital make-up of the electronic states", "method": {"name": "r²SCAN+rVV10, with Löwdin's projections of the states", "program": "our DFT code", "known_error": "In our tests on 61 crystals, our DFT code and VASP agreed within 0.05 eV on a centre and 1 point on a share nine times in ten, but another choice of orbitals often changes a share by 10 to 60% of itself, and typically moves a centre by 0.1 eV, or by 0.3 for an early metal's d and 0.7 for a metal's p."}, "notes": ["Our DFT code projects the states on free atoms' orbitals, made orthogonal by Löwdin's method, and our own script averages over energy, so counts and shares are approximate.", "A shell's centre is the mean energy of the middle 80% of its filled states, over all its element's atoms, and its marks are the means around their 10% and 90% points. Its count includes its share of the bonds, so a formally empty shell has one too.", "Energies are from the valence-band top, and states are counted down to −17 eV. A shell may have gaps between its marks, so its centre is a mean and needn't be a level. Weight in a distant band can pull a mark far out, and the centre too.", "The shares of the highest filled and the lowest empty state are means over any states that are degenerate with them. Those within 0.3 eV can differ, since a flatter band nearby can outweigh that state.", "The rest of the states lies in shells that aren't named, such as most elements' outer s, or in no orbital, as between the atoms. At the lowest empty state it is so large that the named shells are a poor description. Most metals' empty p shells aren't projected on, so their neighbours' counts and shares take in part of that weight.", "The empty d shell of Ca is projected on for the shares, and not for the counts.", "The d shell of Ca is wide enough to take in part of the neighbours' states, so its weight in the filled states can be too high.", "These states are calculated without spin–orbit coupling, which would split Sn 5p.", "The remaining notes are on the crystal's structure and ground state.", "The gap in r²SCAN+rVV10 is typically 20 to 30% too narrow, by our tests."], "caution": "The crystal's structure or ground state is in some doubt; see the notes after the results.", "values": {"filled_shells": {"Sn 5s": {"electrons_per_atom": 1.2, "centre_eV": -8.04, "lower_mark_eV": -12.8, "upper_mark_eV": -5.2}, "Sn 5p": {"electrons_per_atom": 2.0, "centre_eV": null, "lower_mark_eV": null, "upper_mark_eV": -1.7}, "S 3p": {"electrons_per_atom": 5.0, "centre_eV": -1.66, "lower_mark_eV": -3.9, "upper_mark_eV": -0.4}}, "shares_within_0.3_eV_of_the_valence_band_top_percent": {"S 3p": 91, "Ca 3d": 6, "Sn 5p": 1, "the rest": 2}, "shares_within_0.3_eV_of_the_conduction_band_bottom_percent": {"S 3p": 42, "Sn 5s": 31, "Ca 3d": 12, "Sn 5p": 3, "the rest": 13}, "shares_of_the_highest_filled_state_percent": {"S 3p": 94, "Ca 3d": 3, "the rest": 2}, "shares_of_the_lowest_empty_state_percent": {"S 3p": 34, "Sn 5s": 22, "Ca 3d": 4, "the rest": 40}}, "structure": {"cell": {"a": 9.669, "b": 10.031, "c": 6.977}, "sites": [["Ca", "4a", 0, 0, 0], ["Ca", "4b", 0.25, 0.1918, 0.4616], ["Sn", "4b", 0.25, 0.2766, 0.9738], ["S", "4b", 0.25, 0.0643, 0.8066], ["S", "4b", 0.25, 0.445, 0.734], ["S", "8c", 0.052, 0.2665, 0.1779]], "relaxed_in": "r²SCAN+rVV10", "starting_structure": "a calculated one from the Alexandria database"}, "ground_state": {"method": "r²SCAN+rVV10", "program": "our DFT code", "energy_above_hull_meV_per_atom": 79, "magnetic_order": "none"}, "notes_on_the_results": {"notes": ["Part of Sn 5p lies far down, among the s bands, which pull its lower mark down to −11.7 eV, and can pull its centre too, which comes out at −5.58 eV, so neither is given as a value.", "The remaining notes are on the crystal's structure and ground state.", "Another structure of this formula, one from the Materials Project in space group Pbam, lies 62 meV per atom below the crystal.", "Another structure of this formula, one from the Materials Project in space group Pnma, lies 57 meV per atom below the crystal."]}, "run_times": {"this_property": ["Our DFT code, r²SCAN+rVV10 single point with density of states, 2 runs (14 atoms, 75 k-points, 600-point k-mesh for the density of states): 40 to 71 s each on 16 vCPUs (Intel Xeon).", "Of these, the runs added for the analysis of the shells (methods run: r²SCAN+rVV10) used 11 vCPU-minutes.", "Of these, the runs added for the analysis of the band edges (methods run: r²SCAN+rVV10) used 19 vCPU-minutes.", "A calculation may also rest on runs that weren't added for it."]}}